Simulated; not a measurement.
{"formula": "Ba2ZrSe2S2", "space_group": "I4/mmm", "property": "Seebeck coefficient against doping and temperature", "of": {"carriers": "electrons"}, "method": {"name": "Boltzmann equation at a constant relaxation time, on HSE06's bands with spin–orbit coupling, as our own script fitted them to its levels and r²SCAN's", "program": "The DFT code and BoltzTraP2 26.3.1", "known_error": "In our tests on 16 doped crystals with gaps under 1 eV in r²SCAN, it missed 66 measured coefficients by 20 μV/K in the median, and nine in ten by under 70. Our checks add no k-points between the lines that a note describes, so a value can occasionally be off by several times what they show, above all where many bands cross near an edge, as in a supercell."}, "notes": ["Each mass is that of one parabolic band with as many electrons and the same conductivity or Seebeck coefficient. Those are of the electrons alone, and count the undoped crystal's own among them.", "While one sign of carrier conducts, the coefficient depends on how the relaxation time changes with energy, and not on its length. The second set of values has scattering in proportion to the density of states, which in doped crystals missed measurements by more, nearly always falling short, and sometimes had the wrong sign.", "The highest power factor is sought among the dopings of 10¹⁷ to 10²¹ per cm³ that give the coefficient the carriers' own sign, and leave the Fermi level within 0.5 eV of the gap.", "Doping only moves the Fermi level in the static crystal's bands, which is crude at 10²¹ per cm³. Phonon drag and polarons are left out, and whether the crystal can be so doped or so heated isn't calculated."], "caution": "Some of these results are doubtful; see the notes after them.", "structure": {"cell": {"a": 4.973, "c": 16.377}, "sites": [["Ba", "4e", 0, 0, 0.3614], ["Zr", "2a", 0, 0, 0], ["Se", "4e", 0, 0, 0.1654], ["S", "4c", 0, 0.5, 0]], "relaxed_in": "r²SCAN+rVV10", "starting_structure": "a calculated one, made by putting other elements into a structure from the Materials Project or the Crystallography Open Database and relaxing it with the learned potential PET-OMat"}, "values": {"net_doping_per_cm3": [1e+18, 1e+19, 1e+20, 1e+21], "seebeck_coefficient_microvolt_per_K": {"300 K": [-447, -249, -68, null], "600 K": [-508, -309, -117, null], "900 K": [-528, -345, -150, null]}, "seebeck_coefficient_with_scattering_by_density_of_states_microvolt_per_K": {"300 K": [-443, -245, -63, null], "600 K": [-501, -302, -108, null], "900 K": [-529, -335, -139, null]}, "seebeck_coefficient_by_axis_microvolt_per_K": {"a": {"300 K": [-447, -249, -68, null], "600 K": [-508, -309, -117, null], "900 K": [-534, -345, -150, null]}, "c": {"300 K": [null, null, null, null], "600 K": [null, null, null, null], "900 K": [null, null, null, null]}}, "conductivity_over_relaxation_time_1e18_per_ohm_m_s": {"300 K": [0.097, 0.97, 9.2, null], "600 K": [0.093, 0.93, 8.9, null], "900 K": [0.093, 0.89, 8.6, null]}, "conductivity_over_relaxation_time_by_axis_1e18_per_ohm_m_s": {"a": {"300 K": [0.15, 1.5, 14, null], "600 K": [0.14, 1.4, 13, null], "900 K": [0.14, 1.3, 13, null]}, "c": {"300 K": [null, null, null, null], "600 K": [null, null, null, null], "900 K": [null, null, null, null]}}, "undoped_seebeck_coefficient_microvolt_per_K": {"600 K": -485, "900 K": -380}, "undoped_seebeck_coefficient_with_scattering_by_density_of_states_microvolt_per_K": {"600 K": -805, "900 K": -614}, "undoped_seebeck_coefficient_by_axis_microvolt_per_K": {"a": {"600 K": -744, "900 K": -521}, "c": {"600 K": 1141, "900 K": 859}}, "undoped_conductivity_over_relaxation_time_1e18_per_ohm_m_s": {"600 K": 0.00039, "900 K": 0.021}, "undoped_conductivity_over_relaxation_time_by_axis_1e18_per_ohm_m_s": {"a": {"600 K": 0.0005, "900 K": 0.029}, "c": {"600 K": 0.00016, "900 K": 0.0065}}, "undoped_carriers_of_each_sign_per_cm3": {"600 K": 3100000000000000.0, "900 K": 1.9e+17}, "fermi_level_above_the_conduction_band_bottom_eV": {"300 K": [-0.08, -0.02, 0.1, null], "600 K": [-0.2, -0.08, 0.09, null], "900 K": [-0.33, -0.15, 0.07, null]}, "conductivity_mass_in_electron_masses": {"300 K": [0.29, 0.29, 0.31, null], "600 K": [0.3, 0.3, 0.32, null], "900 K": [0.31, 0.32, 0.33, null]}, "seebeck_mass_in_electron_masses": {"300 K": [0.7, 0.67, 0.5, null], "600 K": [0.56, 0.55, 0.47, null], "900 K": [0.49, 0.49, 0.44, null]}, "highest_power_factor_over_relaxation_time_1e10_W_per_m_K2_s": {"300 K": 7.1, "600 K": 14, "900 K": 20}, "doping_at_that_power_factor_per_cm3": {"300 K": 3e+19, "600 K": 5e+19, "900 K": 8e+19}, "seebeck_coefficient_at_that_power_factor_microvolt_per_K": {"300 K": -168, "600 K": -169, "900 K": -172}, "gap_of_these_bands_eV": 1.03}, "ground_state": {"method": "r²SCAN+rVV10", "program": "dft", "energy_above_hull_meV_per_atom": 0, "magnetic_order": "none"}, "notes_on_the_results": {"notes": ["The bands are r²SCAN's, corrected by a fit to HSE06's own levels at 42 k-points. Near the edges the fit misses a point that is left out of it by about 1 meV, on average.", "The bands have a gap of 1.03 eV, against a gap of 0.65 eV in r²SCAN with spin–orbit coupling.", "Within 0.3 eV of their bottom, the conduction bands have minima at Γ (one valley).", "The sums count the calculated bands' states within 1.2 eV of the band edges, with BoltzTraP2's limit on the Fermi function's argument (fd._FD_XMAX) set to 60. For the second set, our script finds the mean squared velocity at each energy in bins of 0.005 meV, on up to eight randomly shifted k-meshes.", "BoltzTraP2 interpolated the bands from 329 k-points that symmetry leaves distinct, and misses further points near the edges by about 1 meV. The crystal's lattice planes lie up to 8.2 Å apart, so each k-point near a band edge was put on a line of 12 across the zone, at right angles to those planes. As a check, the sums were repeated with lines of half as many, and with a Fourier series that is smoother from one line to the next, each time with other random shifts. That changes the given tables of Seebeck coefficients and conductivities by 4% or less, with a coefficient's size taken as at least 86 μV/K and at most 500. Any that it changes by over 5%, or doesn't give, is null, as is an axis's coefficient wherever its conductivity is. So is any mass or power factor that rests on one, or itself changes by over 10%, or whose best doping isn't settled. The values along an axis are null wherever it conducts under 2% as well as the best, since the fit's errors of a few meV can exceed the bands' own dispersion along it.", "The undoped crystal's own electrons and holes change the coefficient by 10 μV/K or more up to 10¹⁸ per cm³ at 900 K, and the second set's often at heavier doping and lower temperature too. Those values hang on the gap, and on giving electrons and holes the same relaxation time.", "The undoped values hang on the gap, and the coefficient above all on the assumption that electrons and holes have the same relaxation time. At 600 K they hold only for a perfect crystal, since a real one's defects can outnumber so few carriers. At 300 K so few carriers cross the gap that they aren't given.", "A Seebeck coefficient is also null where the Fermi level would lie over 0.5 eV beyond the gap, which wasn't calculated.", "The values without an axis are for grains of all orientations side by side. It can conduct under 5% as well along c as it does at best, so the coefficient there is of little use, and a few carriers of the other sign can set it.", "The remaining notes are on the crystal's structure and ground state.", "At its size, the gap in r²SCAN+rVV10 is typically 20 to 40% too narrow, by our tests, and can be under half the real one."]}, "run_times": {"this_property": ["r²SCAN single point, 2 runs (7 atoms): 5 s (75 k-points) and 6 s (243 k-points) on 4 vCPUs (AMD EPYC).", "r²SCAN single point with band energies, 2 runs (7 atoms, 147 k-points): 5 s (bands at 7 k-points) and 9 s (bands at 65 k-points) on 4 vCPUs (AMD EPYC).", "r²SCAN+SOC single point with band energies, 3 runs (7 atoms, 100 k-points): from 9 s (bands at 30 k-points) to 22 s (bands at 104 k-points) on 16 vCPUs (AMD EPYC), summing to 46 s.", "r²SCAN+SOC single point with band energies (7 atoms, 100 k-points, bands at 8 k-points): 19 s on 4 vCPUs (AMD EPYC).", "Gaussian-process model of a hybrid's correction to the bands, 3 runs: 1 to 2 s each on 4 vCPUs (AMD EPYC), summing to 4 s.", "HSE06+SOC single point with band energies, 2 runs (7 atoms, 32 k-points, light settings): 70 s (bands at 15 k-points) and 79 s (bands at 19 k-points) on 16 vCPUs (AMD EPYC).", "r²SCAN+SOC single point with band energies (7 atoms, 100 k-points, bands at 177 k-points): 19 s on 16 vCPUs (Intel Xeon).", "BoltzTraP2, band interpolation and Boltzmann transport, 3 runs (7 atoms, 7 bands): from 7 s (209 irreducible k-points) to 10 s (329 irreducible k-points) on 4 vCPUs (AMD EPYC), summing to 24 s.", "BoltzTraP2, band interpolation and search for valleys (7 atoms, 7 bands, 158 irreducible k-points): 3 s on 4 vCPUs (AMD EPYC).", "Together these used 62 vCPU-minutes."]}}